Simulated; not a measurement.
{"formula": "Ca3Te2Se", "space_group": "Immm", "property": "Seebeck coefficient against doping and temperature", "of": {"carriers": "electrons"}, "method": {"name": "Boltzmann equation at a constant relaxation time, on HSE06's bands with spin–orbit coupling, as our own script fitted them to its levels and r²SCAN's", "program": "The DFT code and BoltzTraP2 26.3.1", "known_error": "In our only tests with gaps over 1 eV in r²SCAN, on three oxides and TiCoSb, whose gaps reach 2.2 eV, it fell short of all 14 measured coefficients, typically by a third."}, "notes": ["BoltzTraP2 interpolated the bands from 309 k-points that symmetry leaves distinct, and misses further points near the edges by about 1 meV.", "Each mass is that of one parabolic band with as many electrons and the same conductivity or Seebeck coefficient.", "The values without an axis are for grains of all orientations side by side.", "While one sign of carrier conducts, the coefficient depends on how the relaxation time changes with energy, and not on its length. The second set of values has scattering in proportion to the density of states, which in doped crystals missed measurements by more, nearly always falling short, and sometimes had the wrong sign.", "The highest power factor is sought among the dopings of 10¹⁷ to 10²¹ per cm³ that give the coefficient the carriers' own sign, and leave the Fermi level within 0.5 eV of the gap.", "Doping only moves the Fermi level in the static crystal's bands, which is crude at 10²¹ per cm³. Phonon drag and polarons are left out, and whether the crystal can be so doped or so heated isn't calculated.", "The remaining notes are on the crystal's structure and ground state.", "The gap in r²SCAN+rVV10 is typically 20 to 30% too narrow, by our tests.", "With spin–orbit coupling a gap in r²SCAN+rVV10 is usually too narrow, so it needn't be nearer the real one than the gap without."], "values": {"net_doping_per_cm3": [1e+18, 1e+19, 1e+20, 1e+21], "seebeck_coefficient_microvolt_per_K": {"300 K": [-480, -286, -115, -27], "600 K": [-572, -374, -186, -54], "900 K": [-624, -426, -233, -80]}, "seebeck_coefficient_with_scattering_by_density_of_states_microvolt_per_K": {"300 K": [-421, -231, -80, -12], "600 K": [-519, -323, -144, -30], "900 K": [-574, -377, -188, -47]}, "seebeck_coefficient_by_axis_microvolt_per_K": {"a": {"300 K": [-485, -290, -118, -27], "600 K": [-576, -379, -191, -54], "900 K": [-628, -430, -237, -79]}, "b": {"300 K": [-472, -278, -113, -25], "600 K": [-568, -372, -186, -52], "900 K": [-622, -425, -233, -78]}, "c": {"300 K": [-484, -289, -115, -28], "600 K": [-570, -372, -182, -57], "900 K": [-620, -422, -229, -84]}}, "conductivity_over_relaxation_time_1e18_per_ohm_m_s": {"300 K": [0.078, 0.78, 7.6, 64], "600 K": [0.075, 0.75, 7.4, 63], "900 K": [0.072, 0.72, 7.1, 63]}, "conductivity_over_relaxation_time_by_axis_1e18_per_ohm_m_s": {"a": {"300 K": [0.074, 0.74, 7.5, 69], "600 K": [0.074, 0.74, 7.4, 68], "900 K": [0.073, 0.73, 7.2, 67]}, "b": {"300 K": [0.088, 0.87, 8.1, 69], "600 K": [0.082, 0.81, 7.9, 68], "900 K": [0.078, 0.77, 7.6, 67]}, "c": {"300 K": [0.072, 0.72, 7.2, 53], "600 K": [0.07, 0.7, 6.8, 54], "900 K": [0.066, 0.66, 6.4, 55]}}, "fermi_level_above_the_conduction_band_bottom_eV": {"300 K": [-0.08, -0.01, 0.08, 0.37], "600 K": [-0.21, -0.09, 0.05, 0.37], "900 K": [-0.37, -0.19, 0.01, 0.36]}, "conductivity_mass_in_electron_masses": {"300 K": [0.36, 0.36, 0.37, 0.44], "600 K": [0.38, 0.38, 0.38, 0.44], "900 K": [0.39, 0.39, 0.4, 0.45]}, "seebeck_mass_in_electron_masses": {"300 K": [0.9, 0.91, 0.92, 0.9], "600 K": [0.92, 0.92, 0.92, 0.92], "900 K": [0.91, 0.91, 0.91, 0.92]}, "highest_power_factor_over_relaxation_time_1e10_W_per_m_K2_s": {"300 K": 10, "600 K": 27, "900 K": 46}, "doping_at_that_power_factor_per_cm3": {"300 K": 8e+19, "600 K": 2e+20, "900 K": 3e+20}, "seebeck_coefficient_at_that_power_factor_microvolt_per_K": {"300 K": -132, "600 K": -142, "900 K": -146}, "gap_of_these_bands_eV": 2.1}, "structure": {"cell": {"a": 4.372, "b": 6.224, "c": 13.181}, "sites": [["Ca", "2a", 0, 0, 0], ["Ca", "4i", 0, 0, 0.345], ["Te", "4j", 0.5, 0, 0.1692], ["Se", "2d", 0.5, 0, 0.5]], "relaxed_in": "r²SCAN+rVV10", "starting_structure": "a calculated one from the Alexandria database"}, "ground_state": {"method": "r²SCAN+rVV10", "program": "dft", "energy_above_hull_meV_per_atom": 23, "magnetic_order": "none"}, "notes_on_the_results": {"notes": ["The bands are r²SCAN's, corrected by a fit to HSE06's own levels at 48 k-points. Near the edges the fit misses a point that is left out of it by about 2 meV, on average.", "The bands have a gap of 2.10 eV, against a gap of 1.73 eV in r²SCAN with spin–orbit coupling.", "Within 0.3 eV of their bottom, the conduction bands have minima at the zone-boundary point k = (0.5, 0, 0.5) (2 valleys) and at the zone-boundary point k = (0, 0, 1) (one valley, 0.02 eV higher). Here k is in the reciprocal axes of the conventional cell. Valleys with a barrier of under 15 meV between them count as one."]}, "run_times": {"this_property": ["r²SCAN single point, 2 runs (6 atoms): 6 s (48 k-points) and 9 s (192 k-points) on 4 vCPUs (AMD EPYC).", "r²SCAN single point with band energies, 2 runs (6 atoms, 48 k-points): 7 s (bands at 24 k-points) and 15 s (bands at 78 k-points) on 4 vCPUs (AMD EPYC).", "r²SCAN+SOC single point with band energies, 4 runs (6 atoms, 48 k-points): from 12 s (bands at 42 k-points) to 22 s (bands at 124 k-points) on 16 vCPUs, summing to 69 s.", "r²SCAN+SOC single point with band energies, 2 runs (6 atoms, 48 k-points): 9 s (bands at 11 k-points) and 11 s (bands at 4 k-points) on 4 vCPUs (AMD EPYC).", "Gaussian-process model of a hybrid's correction to the bands, 3 runs: 1 s each on 4 vCPUs (AMD EPYC), summing to 3 s.", "HSE06+SOC single point with band energies, 2 runs (6 atoms, 32 k-points, light settings): 61 s (bands at 16 k-points) and 1.8 min (bands at 21 k-points) on 16 vCPUs.", "BoltzTraP2, band interpolation and Boltzmann transport (6 atoms, 6 bands, 309 irreducible k-points): 9 s on 4 vCPUs (AMD EPYC).", "BoltzTraP2, band interpolation and search for valleys (6 atoms, 6 bands, 309 irreducible k-points): 10 s on 4 vCPUs (AMD EPYC).", "Together these used 68 vCPU-minutes."]}}